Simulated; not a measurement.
{"formula": "Co3TeO8", "space_group": "P6_3mc", "property": "effective masses", "method": {"name": "r²SCAN+U without spin–orbit coupling or phonons, as the bare bands' conductivity masses, averaged over each edge's carriers at 300 K", "program": "The DFT code and BoltzTraP2 26.3.1"}, "notes": ["A carrier's mass is the harmonic mean over directions.", "The distance to the next band is the least at one k-point, among the states within 0.1 eV of the edge.", "A density-of-states mass is that of one band with both spins which would hold as many carriers.", "The moments are held in their order, which a real crystal may have lost at 300 K. Another order, even of nearly the same energy, can halve or double a heavy mass.", "These masses can depend strongly on the U, and with the same U two codes differed by a quarter in one of our tests. Real carriers in such a crystal may hop as small polarons, which are left out.", "Coordinates of k are in the reciprocal axes of the conventional cell.", "The remaining notes are on the crystal's structure and ground state.", "r²SCAN+U can choose the wrong magnetic order, or give one to a crystal that really has none."], "caution": "Some of these results are doubtful; see the notes after them.", "values": {"electron_mass_mₑ": 12, "electron_masses_by_direction_mₑ": {"in the ab plane": 10, "along c": 15}, "electron_density_of_states_mass_mₑ": 5.3, "effective_density_of_conduction_states_at_300_K_per_cm3": 3e+20, "conduction_bottom_at": "Γ", "distance_to_the_next_conduction_band_of_its_spin_eV": 0.0, "distance_to_the_conduction_bottom_of_the_other_spin_eV": 1.56, "hole_mass_mₑ": 3.0, "hole_masses_by_direction_mₑ": {"in the ab plane": 2.1, "along c": 17}, "hole_density_of_states_mass_mₑ": 7.5, "effective_density_of_valence_states_at_300_K_per_cm3": 5.2e+20, "valence_top_at": "near k = (0.36, 0.26, 0)", "distance_to_the_next_valence_band_of_its_spin_eV": 0.0, "distance_to_the_valence_top_of_the_other_spin_eV": 0.28}, "structure": {"cell": {"a": 5.641, "c": 8.897}, "sites": [["Co", "6c", 0.1702, 0.8298, 0], ["Te", "2b", "1/3", "2/3", 0.2766], ["O", "2a", 0, 0, 0.0889], ["O", "2b", "1/3", "2/3", 0.896], ["O", "6c", 0.1628, 0.8372, 0.3804], ["O", "6c", 0.4833, 0.5167, 0.1238]], "relaxed_in": "r²SCAN+U (U = 2.3 eV on Co)", "starting_structure": "a calculated one from the Alexandria database"}, "ground_state": {"method": "r²SCAN+U", "program": "dft", "energy_above_hull_meV_per_atom": 88, "magnetic_order": "ferromagnetic", "kind_of_order_is_decided_in_this_method": false}, "notes_on_the_results": {"notes": ["The gap of these bands, 0.61 eV, is well under HSE06's, 1.58, so their edges may be other states than the real ones, or have other shapes.", "The remaining notes are on the crystal's structure and ground state.", "Learned potentials relaxed some other structures of this formula and put them higher, and DFT didn't calculate them, so one may still be lower.", "The magnetic order is undecided, since the lowest states are too close to rank with confidence.", "Where the moments lie on non-metals, the gap in r²SCAN+U can be far narrower than a hybrid functional's."], "on_the_method": {"known_error": "We have no test on magnets or on bands as narrow as its electrons', whose masses depend strongly on the functional and the U, and whose real carriers often hop as small polarons."}}, "run_times": {"this_property": ["r²SCAN+U single point with band energies, 6 runs (24 atoms, 294 k-points, spin-polarised): from 20 s (bands at 1 k-point) to 2.2 min (bands at 320 k-points) on 16 vCPUs (AMD EPYC), summing to 7.3 min.", "BoltzTraP2, band interpolation and Boltzmann transport (24 atoms, 12 bands, 229 irreducible k-points): 7 s on 4 vCPUs (AMD EPYC).", "Together these used 2.0 vCPU-hours."]}}